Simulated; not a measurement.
{"formula": "Rb3(AsF6)Cl2", "space_group": "C2/m", "property": "effective masses", "method": {"name": "r²SCAN without spin–orbit coupling or phonons, as the bare bands' conductivity masses, averaged over each edge's carriers at 300 K", "program": "The DFT code and BoltzTraP2 26.3.1", "known_error": "We have no test on bands as narrow as its holes', whose masses depend strongly on the functional, and whose real carriers often hop as small polarons, while in our tests the electrons' masses of 12 semiconductors were 8% off HSE06's."}, "notes": ["A carrier's mass is the harmonic mean over directions.", "The distance to the next band is the least at one k-point, among the states within 0.1 eV of the edge.", "Values are capped at 50 mₑ. A heavier mass is only rough, and the interpolation's noise can make it far too light.", "The remaining notes are on the crystal's structure and ground state.", "The gap of a halide in r²SCAN is typically 25 to 35% too narrow, by our tests."], "structure": {"cell": {"a": 15.625, "b": 7.737, "c": 4.877, "beta": 89.96}, "sites": [["Rb", "2a", 0, 0, 0], ["Rb", "4f", 0.25, 0.25, 0.5], ["As", "2d", 0, 0.5, 0.5], ["Cl", "4i", 0.1977, 0, 0.9956], ["F", "4i", 0.4005, 0, 0.3385], ["F", "8j", 0.0368, 0.3392, 0.279]], "relaxed_in": "r²SCAN", "starting_structure": "a calculated one from the Alexandria database"}, "values": {"electron_mass_mₑ": 1.1, "electron_masses_by_direction_mₑ": {"along b": 0.97, "at 10° from c": 1.1, "at 10° from the normal to the bc plane": 1.2}, "electron_density_of_states_mass_mₑ": 1.0, "effective_density_of_conduction_states_at_300_K_per_cm3": 2.5e+19, "conduction_bottom_at": "Γ", "distance_to_the_next_conduction_band_eV": 1.61, "hole_mass_mₑ": 6.2, "hole_masses_by_direction_mₑ": {"along b": 3.9, "along c": 4.8, "along a": "over 50"}, "hole_density_of_states_mass_mₑ": 5.8, "effective_density_of_valence_states_at_300_K_per_cm3": 3.5e+20, "valence_top_at": "Γ", "distance_to_the_next_valence_band_eV": 0.06}, "ground_state": {"method": "r²SCAN", "program": "dft", "energy_above_hull_meV_per_atom": 62, "magnetic_order": "none"}, "notes_on_the_results": {"notes": ["Holes, whose edge lies at Γ: 3.85 mₑ along b, 4.79 along c and 66 along a, with a harmonic mean of 6.21. Their density-of-states mass, with all bands and valleys, is 5.77 mₑ. At the edge's own wavevector, the next band lies 0.18 eV lower. Among the states within 0.1 eV of the edge, that vertical distance falls to about 0.06 eV."]}, "run_times": {"this_property": ["r²SCAN single point with band energies, 5 runs (12 atoms, 36 k-points): from 10 s (bands at 209 k-points) to 19 s (bands at 320 k-points) on 16 vCPUs (Intel Xeon), summing to 65 s.", "BoltzTraP2, band interpolation and Boltzmann transport (12 atoms, 6 bands, 356 irreducible k-points): 5 s on 4 vCPUs (AMD EPYC).", "Together these used 18 vCPU-minutes."]}}